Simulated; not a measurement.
{"title": "PH₂C(CH₃)₃(g) → PHC(CH₃)₃* + H*, at neighbouring atoms of two dimers in one row (bare Si and bare Si) on otherwise H-covered Si(001)-2×1", "sort": "dissociative adsorption", "process": "epitaxy on Si from the vapour, or its doping, pretreatment or contamination", "equation": "PH₂C(CH₃)₃(g) → PHC(CH₃)₃* + H*", "surface": "H-covered Si(001)-2×1: rows of dimers, eight to a cell. Each dangling bond bears H, except at the reacting site. The site is neighbouring atoms of two dimers in one row (Si and Si), which are bare. What it costs to uncover a site isn't counted. In the equation, * marks a group on the surface.", "molecules": ["tert-butylphosphine"], "series": [{"series": "dissociative adsorption, as the reaction changes (crystal: Si; face: (001)-2×1; cover of the other sites: H; at neighbouring atoms of two dimers in one row (bare Si and bare Si))", "what_changes": "the reaction", "here": "PH₂C(CH₃)₃(g) → PHC(CH₃)₃* + H*"}, {"series": "dissociative adsorption, as the cover of the other sites changes (reaction: PH₂C(CH₃)₃(g) → PHC(CH₃)₃* + H*; crystal: Si; face: (001)-2×1; at neighbouring atoms of two dimers in one row (bare Si and bare Si))", "what_changes": "the cover of the other sites", "here": "H"}, {"series": "dissociative adsorption, as the site changes (reaction: PH₂C(CH₃)₃(g) → PHC(CH₃)₃* + H*; crystal: Si; face: (001)-2×1; cover of the other sites: H)", "what_changes": "the site", "here": "at neighbouring atoms of two dimers in one row (bare Si and bare Si)"}], "method": {"slab": "The slab has 7 atomic layers, and was built at the bulk's r²SCAN+rVV10 lattice constants. Its lowest two layers are held, as is the underside's ending of H. The top's reconstruction and cover were chosen, and weren't tested against others. For this record DFT relaxed all but the 64 held atoms of the slab's 158 (Si₁₁₂H₄₆), in a periodic cell of 15.37 by 15.37 Å at 90° (2.36 nm²) that is 27.5 Å high.", "dft": "Plane-wave PAW DFT in our DFT code, with a cutoff of 510 eV (around which the plane waves fade out), the single k-point (0.25, 0.25), Gaussian smearing of 0.02 eV and a dipole correction. Each gas is one molecule in a box, at the same cutoff. Structures were converged on r²SCAN+rVV10's own forces, to 0.03 eV/Å unless a doubt says otherwise, by our optimiser, in which a learned potential only chooses the next point. Each energy is then a single point with a search for lower electronic states, magnetic ones included. The values in HSE06-D3(BJ), rev-vdW-DF2, RPBE and ωB97M-V are such single points on r²SCAN+rVV10's structures, and not those methods' own minima or saddles. RPBE has no dispersion term, so can put a state that dispersion binds, as it does a large adsorbed molecule, far too high.", "search": "Paths were searched with the potential PET-MAD (PET-MAD-S 1.6, learned from r²SCAN without spin), with D3(BJ) added. From 2 choices of reacting atoms it relaxed 112 poses with the bonds half made, tried to climb from 16 of them to saddles, and drove the bonds from 10 other starts, and found 26 paths, repeats included. 3 of the lowest paths were then tried in DFT. The record gives one that runs downhill from the gas if there is one, and otherwise the lowest, preferring those without side reactions. Each saddle has a negative curvature in DFT, and was followed down on both sides. A lower path, or another reaction altogether, may exist. Any barrier between the gas and the path's start wasn't searched for in DFT.", "zero_point_terms": "They are harmonic, from the vibrations of 13 atoms at and around the reacting bonds, with all the others held. Each is for r²SCAN+rVV10's own states, and needn't suit a method whose value is between others. None is given for a value whose free molecule isn't wholly among those atoms."}, "known_errors": ["This sort of step missed our check against measurements. Against 3 measured activation energies of hydrides' and HCl's sticking on Si(001) and Ge(001), with zero-point terms added and the lowest of our mechanisms for each, r²SCAN+rVV10 was off by 0.33 eV on average (98% of their mean size), and too low in each. On the same structures the error was 0.26 eV (77%) in HSE06-D3(BJ), 0.21 eV (62%) in rev-vdW-DF2, 0.19 eV (57%) in RPBE. An apparent activation energy of sticking is only a rough measure of the saddle's energy from the gas.", "In 94 random steps of this kind, a second search with two to four times the tries found a path more than 0.1 eV lower, or one with no barrier, in 6, where barriers averaged 1.0 eV. Six slower ones hadn't ended, and neither search can find a mechanism that wasn't among its routes.", "On our structures, mostly of non-metals, VASP's single points repeated 133 of r²SCAN+rVV10's barriers to 0.008 eV on average (1% of their mean size), and 159 reaction energies to 0.012 eV (1%). A finer k-mesh moved such values by under 0.01 eV on average (under 1%), and by 0.17 eV at most.", "Energies are electronic ones, extrapolated to no smearing, with no zero-point, thermal or entropy terms and no spin–orbit coupling. They hold for this slab and coverage, and the slab's size wasn't varied for this case."], "reacting_bonds": {"site_and_mechanism": "PHC(CH₃)₃ goes to a surface Si atom and H to the other", "bonds_to_form": ["P159–Si15", "H173–Si11"], "bonds_to_break": ["P159–H173"]}, "outcome": "One saddle was found on the path.", "values": [{"quantity": "barrier", "definition": "The energy of the saddle less that of the path's start.", "eV": {"r²SCAN+rVV10": 0.18, "HSE06-D3(BJ)": 0.22, "rev-vdW-DF2": 0.17, "RPBE": 0.07, "ωB97M-V": 0.46}, "agreement": "The slab's 4 methods with dispersion span 0.29 eV, or 161% of r²SCAN+rVV10's value.", "zero_point_term_to_add_eV": {"r²SCAN+rVV10": -0.1}}, {"quantity": "saddle's energy from the gas", "definition": "The energy of the saddle less that of the reactants apart. It's negative where the saddle lies below the gas's level.", "eV": {"r²SCAN+rVV10": -1.35, "HSE06-D3(BJ)": -1.54, "rev-vdW-DF2": -1.41, "RPBE": -0.66, "ωB97M-V": -1.36}, "agreement": "The slab's 4 methods with dispersion agree on the sign, and span 0.19 eV, or 14% of r²SCAN+rVV10's value. RPBE, without dispersion, has the same sign as r²SCAN+rVV10."}, {"quantity": "reverse barrier", "definition": "The energy of the saddle less that of the path's end.", "eV": {"r²SCAN+rVV10": 1.34, "HSE06-D3(BJ)": 1.3, "rev-vdW-DF2": 1.26, "RPBE": 1.14, "ωB97M-V": 1.73}, "agreement": "The slab's 4 methods with dispersion span 0.47 eV, or 35% of r²SCAN+rVV10's value.", "zero_point_term_to_add_eV": {"r²SCAN+rVV10": -0.07}}, {"quantity": "adsorption energy", "definition": "The energy of the path's start less that of the reactants apart. It's negative where the gas binds. In that state Si15–P159 formed already, though none of the step's bonds has parted. Only places near the reacting sites were searched.", "eV": {"r²SCAN+rVV10": -1.53, "HSE06-D3(BJ)": -1.76, "rev-vdW-DF2": -1.58, "RPBE": -0.74, "ωB97M-V": -1.82}, "agreement": "The slab's 4 methods with dispersion agree on the sign, and span 0.29 eV, or 19% of r²SCAN+rVV10's value. RPBE, without dispersion, has the same sign as r²SCAN+rVV10."}, {"quantity": "reaction energy", "definition": "The energy of the path's end less that of the reactants apart. It's negative where the step releases energy. The product is the minimum in which this path ends, and may not be the lowest.", "eV": {"r²SCAN+rVV10": -2.69, "HSE06-D3(BJ)": -2.84, "rev-vdW-DF2": -2.67, "RPBE": -1.81, "ωB97M-V": -3.09}, "agreement": "The slab's 4 methods with dispersion agree on the sign, and span 0.42 eV, or 16% of r²SCAN+rVV10's value. RPBE, without dispersion, has the same sign as r²SCAN+rVV10."}], "rate_constants": {"about": "log₁₀ of rates in s⁻¹ over one saddle at one site, by harmonic transition-state theory. Each takes its method's energies, and r²SCAN+rVV10's quantum vibrations of the atoms that the zero-point terms cover, with those under 50 cm⁻¹ raised to that. The spread is that of the methods with dispersion. It isn't the whole error, since tunnelling, other paths, anharmonic motion and the other atoms' entropy are left out. None is given where a barrier is too low for the theory, or from a molecule that the method binds by under 3kT. They haven't been checked against measurements, and aren't rates of growth or etching.", "tables": [{"of": "From the path's start over the saddle. The molecule can desorb instead, so this doesn't rank gases by how readily they react.", "rates": [{"celsius": 400, "log10_per_second": {"r²SCAN+rVV10": 12.1, "HSE06-D3(BJ)": 11.8, "rev-vdW-DF2": 12.1, "RPBE": null, "ωB97M-V": 10.0}, "spread_in_decades": 2.1}, {"celsius": 600, "log10_per_second": {"r²SCAN+rVV10": 12.3, "HSE06-D3(BJ)": 12.1, "rev-vdW-DF2": 12.3, "RPBE": null, "ωB97M-V": 10.7}, "spread_in_decades": 1.6}, {"celsius": 800, "log10_per_second": {"r²SCAN+rVV10": 12.4, "HSE06-D3(BJ)": 12.2, "rev-vdW-DF2": 12.4, "RPBE": null, "ωB97M-V": 11.1}, "spread_in_decades": 1.3}, {"celsius": 1000, "log10_per_second": {"r²SCAN+rVV10": 12.5, "HSE06-D3(BJ)": 12.3, "rev-vdW-DF2": 12.5, "RPBE": null, "ωB97M-V": 11.4}, "spread_in_decades": 1.1}]}, {"of": "Backwards from the path's end over the saddle.", "rates": [{"celsius": 400, "log10_per_second": {"r²SCAN+rVV10": 3.3, "HSE06-D3(BJ)": 3.6, "rev-vdW-DF2": 4.0, "RPBE": 4.8, "ωB97M-V": 0.4}, "spread_in_decades": 3.6}, {"celsius": 600, "log10_per_second": {"r²SCAN+rVV10": 5.6, "HSE06-D3(BJ)": 5.8, "rev-vdW-DF2": 6.0, "RPBE": 6.7, "ωB97M-V": 3.3}, "spread_in_decades": 2.7}, {"celsius": 800, "log10_per_second": {"r²SCAN+rVV10": 7.0, "HSE06-D3(BJ)": 7.2, "rev-vdW-DF2": 7.4, "RPBE": 7.9, "ωB97M-V": 5.1}, "spread_in_decades": 2.3}, {"celsius": 1000, "log10_per_second": {"r²SCAN+rVV10": 7.9, "HSE06-D3(BJ)": 8.1, "rev-vdW-DF2": 8.3, "RPBE": 8.7, "ωB97M-V": 6.4}, "spread_in_decades": 1.9}]}]}, "states": {"about": "All of these are r²SCAN+rVV10's, unless a key names another method. An atom's number is its place in the cell, and a bonded neighbour is any atom within about 1.3 times the sum of the covalent radii, which at a saddle can be a mere contact. Energies count from the surface before the step, with any arriving gas far away. An imaginary wavenumber is from DFT's curvature along a direction that the optimiser's model gave, so its size is a lower limit. Stiff vibrations are the harmonic ones above 1300 cm⁻¹, of the atoms around the reacting bonds alone. Bader's charges are left out where their basins were doubtful, and on a slab with covalent bonds between like atoms, where their signs can mislead. Löwdin's are on another scale, and are too positive by the electrons that their orbitals miss, as their mean shows. Atoms' moments are Hirshfeld's. A slab's gap and edges are those of the whole thin slab at its k-points, surface states and underside included, so they aren't the material's own. Those points omit Γ, so they can overstate even the slab's gap, and serve only to compare states. Where a molecule has no bound empty level, its LUMO is a state of its box. The dipole is the whole cell's, and is positive where its positive end is on top.", "in_order": [{"state": "the surface before the step", "is": "a minimum", "stiff_vibrations_per_cm": [2157, 2160], "bonded_neighbours_Å": {"Si11": "Si27 2.34, Si23 2.34, Si12 2.40", "Si15": "Si31 2.34, Si27 2.34, Si16 2.40"}, "loewdin_charges_e": {"Si11": 0.03, "Si15": 0.02, "mean of all atoms": 0.04}, "moments_muB": {"cell": 0.0, "Si15": -0.57, "Si11": 0.57}, "gap_eV": {"r²SCAN+rVV10": 1.24, "HSE06-D3(BJ)": 1.55}, "band_edges_from_the_vacuum_eV": {"r²SCAN+rVV10": {"highest_filled": -5.13, "lowest_empty": -3.89}, "HSE06-D3(BJ)": {"highest_filled": -5.3, "lowest_empty": -3.74}}, "dipole_e_Å": 0.19}, {"state": "the arriving gas", "is": "a molecule of PC₄H₁₁", "lengths_Å": {"P159–H173": 1.42}, "stiff_vibrations_per_cm": [2367, 2375], "bonded_neighbours_Å": {"P159": "H174 1.42, H173 1.42, C160 1.88", "H173": "P159 1.42"}, "loewdin_charges_e": {"P159": 0.2, "H173": 0.01, "mean of all atoms": 0.03}, "homo_lumo_gap_eV": {"r²SCAN+rVV10": 5.8, "HSE06-D3(BJ)": 6.06}}, {"state": "the path's start", "is": "a minimum", "energy_eV": -1.53, "lengths_Å": {"P159–Si15": 2.29, "H173–Si11": 3.14, "P159–H173": 1.41}, "stiff_vibrations_per_cm": [2124, 2138, 2438, 2457], "bonded_neighbours_Å": {"Si11": "Si23 2.39, Si27 2.39, Si12 2.44", "Si15": "P159 2.29, Si31 2.35, Si27 2.37, Si16 2.41", "P159": "H173 1.41, H174 1.41, C160 1.84, Si15 2.29", "H173": "P159 1.41"}, "loewdin_charges_e": {"Si11": -0.29, "Si15": 0.07, "P159": 0.62, "H173": 0.07, "mean of all atoms": 0.04}, "gap_eV": {"r²SCAN+rVV10": 1.39, "HSE06-D3(BJ)": 1.8}, "dipole_e_Å": 1.0}, {"state": "the saddle", "is": "a saddle", "energy_eV": -1.35, "lengths_Å": {"P159–Si15": 2.25, "H173–Si11": 1.99, "P159–H173": 1.62}, "angles_deg": {"H173–P159–Si15": 100, "P159–H173–Si11": 141}, "imaginary_wavenumber_per_cm": 648, "stiff_vibrations_per_cm": [2131, 2150, 2407], "bonded_neighbours_Å": {"Si11": "Si27 2.38, Si23 2.39, Si12 2.43", "Si15": "P159 2.25, Si31 2.35, Si27 2.37, Si16 2.41", "P159": "H174 1.41, H173 1.62, C160 1.86, Si15 2.25", "H173": "P159 1.62"}, "loewdin_charges_e": {"Si11": -0.19, "Si15": 0.07, "P159": 0.45, "H173": 0.03, "mean of all atoms": 0.04}, "gap_eV": {"r²SCAN+rVV10": 1.52, "HSE06-D3(BJ)": 1.92}, "dipole_e_Å": 0.83}, {"state": "the path's end", "is": "a minimum", "energy_eV": -2.69, "lengths_Å": {"P159–Si15": 2.26, "H173–Si11": 1.49, "P159–H173": 3.31}, "stiff_vibrations_per_cm": [2151, 2158, 2174, 2341], "bonded_neighbours_Å": {"Si11": "H173 1.49, Si23 2.35, Si27 2.36, Si12 2.41", "Si15": "P159 2.26, Si27 2.36, Si31 2.37, Si16 2.41", "P159": "H174 1.43, C160 1.88, Si15 2.26", "H173": "Si11 1.49"}, "loewdin_charges_e": {"Si11": 0.15, "Si15": 0.1, "P159": 0.14, "H173": -0.04, "mean of all atoms": 0.04}, "gap_eV": {"r²SCAN+rVV10": 1.96, "HSE06-D3(BJ)": 2.42}, "dipole_e_Å": 0.39}]}, "structures": {"about": "Positions in Å of the reacting groups and the atoms that hold them, with the vacuum along +z. The slab is periodic in its plane, so two bonded atoms may be printed a cell apart. The minima and saddles are r²SCAN+rVV10's.", "the path's start": "Si11 8.26 7.69 15.30; Si12 10.68 7.68 15.02; Si15 8.42 11.47 14.78; Si16 10.82 11.51 14.96; Si23 7.82 5.87 13.82; Si27 7.82 9.44 13.74; Si31 7.76 13.49 13.76; P159 7.52 11.06 16.84; C160 7.32 12.34 18.15; C161 8.66 13.06 18.31; H162 8.56 13.83 19.08; H163 9.45 12.37 18.62; H164 8.98 13.55 17.39; C165 6.22 13.30 17.69; H166 6.13 14.12 18.41; H167 6.44 13.75 16.72; H168 5.25 12.80 17.62; C169 6.91 11.65 19.45; H170 6.76 12.41 20.22; H171 5.98 11.09 19.34; H172 7.69 10.96 19.80; H173 8.23 9.99 17.43; H174 6.24 10.48 16.70", "the saddle": "Si11 8.30 7.74 15.21; Si12 10.73 7.70 15.00; Si15 8.41 11.48 14.84; Si16 10.82 11.50 14.96; Si23 7.80 5.85 13.83; Si27 7.85 9.50 13.66; Si31 7.76 13.47 13.78; P159 7.48 10.67 16.73; C160 7.47 11.61 18.33; C161 8.90 12.05 18.65; H162 8.91 12.56 19.61; H163 9.58 11.20 18.71; H164 9.28 12.74 17.89; C165 6.55 12.83 18.18; H166 6.54 13.39 19.12; H167 6.91 13.50 17.39; H168 5.53 12.54 17.94; C169 6.93 10.67 19.41; H170 6.88 11.20 20.36; H171 5.92 10.32 19.17; H172 7.58 9.80 19.54; H173 7.85 9.11 16.58; H174 6.10 10.57 16.41", "the path's end": "Si11 8.40 7.69 14.98; Si12 10.80 7.69 14.99; Si15 8.38 11.51 15.02; Si16 10.79 11.53 15.00; Si23 7.80 5.77 13.75; Si27 7.81 9.61 13.75; Si31 7.78 13.46 13.81; P159 7.62 10.88 17.06; C160 7.33 12.41 18.12; C161 8.66 13.15 18.25; H162 8.55 13.99 18.94; H163 9.44 12.49 18.64; H164 9.00 13.54 17.29; C165 6.24 13.31 17.55; H166 6.13 14.21 18.17; H167 6.47 13.64 16.54; H168 5.27 12.80 17.53; C169 6.89 11.89 19.50; H170 6.71 12.74 20.16; H171 5.96 11.32 19.43; H172 7.65 11.26 19.95; H173 7.85 7.65 16.36; H174 6.28 10.65 16.64"}, "run_times": ["relaxations with the learned potential PET-MAD and D3(BJ) (158 atoms): 51 s on 8 vCPUs (AMD EPYC).", "r²SCAN+rVV10 relaxation in our DFT code, with the learned potential PET-MAD choosing the steps, 8 runs (158 to 174 atoms): 43 to 360 s each on 16 vCPUs (AMD EPYC, Intel Xeon).", "r²SCAN+rVV10 single point in our DFT code, with a search for lower electronic states, 11 runs (158 to 174 atoms): 143 to 233 s each on 16 vCPUs (AMD EPYC).", "search for the step's paths with the learned potential PET-MAD and D3(BJ) (174 atoms): 1,081 s on 16 vCPUs (Intel Xeon).", "r²SCAN+rVV10 relaxation of a molecule in our DFT code, with the learned potential PET-MAD choosing the steps (16 atoms): 19 s on 8 vCPUs (AMD EPYC).", "r²SCAN+rVV10 single point of a molecule in our DFT code, with a search for lower electronic states (16 atoms): 26 s on 8 vCPUs (AMD EPYC).", "r²SCAN+rVV10 search for saddles and their ends in our DFT code, with the learned potential PET-MAD choosing the steps (174 atoms): 1,764 s on 16 vCPUs (AMD EPYC).", "rev-vdW-DF2 single point of a molecule in our DFT code, with a search for lower electronic states (16 atoms): 16 s on 8 vCPUs (AMD EPYC).", "RPBE single point of a molecule in our DFT code, with a search for lower electronic states (16 atoms): 11 s on 8 vCPUs (AMD EPYC).", "HSE06-D3(BJ) single point of a molecule in our DFT code, with a search for lower electronic states (16 atoms): 23 s on 8 vCPUs (AMD EPYC).", "ωB97M-V single point of a molecule in our DFT code, with a search for lower electronic states (16 atoms): 53 s on 8 vCPUs (AMD EPYC).", "rev-vdW-DF2 single point in our DFT code, with a search for lower electronic states (158 atoms): 150 s on 16 vCPUs (AMD EPYC).", "RPBE single point in our DFT code, with a search for lower electronic states (158 atoms): 111 s on 16 vCPUs (AMD EPYC).", "HSE06-D3(BJ) single point in our DFT code, with a search for lower electronic states (158 atoms): 21 s on one H200.", "ωB97M-V single point in our DFT code, with a search for lower electronic states (158 atoms): 83 s on one H200.", "rev-vdW-DF2 single points on 3 structures in our DFT code, with a search for lower electronic states (174 atoms): 269 s on 16 vCPUs (AMD EPYC).", "RPBE single points on 3 structures in our DFT code, with a search for lower electronic states (174 atoms): 204 s on 16 vCPUs (AMD EPYC).", "HSE06-D3(BJ) single points on 3 structures in our DFT code, with a search for lower electronic states (174 atoms): 68 s on one H200.", "ωB97M-V single points on 3 structures in our DFT code, with a search for lower electronic states (174 atoms): 249 s on one H200.", "r²SCAN+rVV10 force constants by finite differences in our DFT code, 4 runs (158 to 174 atoms): 773 to 1,741 s each on 16 vCPUs (AMD EPYC).", "r²SCAN+rVV10 force constants by finite differences in our DFT code (16 atoms): 73 s on 8 vCPUs (AMD EPYC)."]}